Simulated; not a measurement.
{"reaction": "Ti(NH2)(NMe2)3 → Ti(NH2)(NMe2)2 + NMe2", "what": "Loss of NMe2 from amidotris(dimethylamido)titanium as a radical, in the gas", "ligands": {"NH2": "amido", "NMe2": "dimethylamido"}, "about": "Each species is calculated as one uncharged molecule in vacuum, in its lowest form found, whatever its form in a real solid, liquid or vapour. Molecules are chosen to fill series, and some have never been made.", "series": ["Loss of NMe2 from M(NH2)(NMe2)3 as a radical, in the gas", "Loss of X from Ti(NH2)X3 as a radical, in the gas", "Loss of NMe2 from Ti(NMe2)3Z as a radical, in the gas", "Loss of NMe2 from Ti(NMe2)ₙ(NH2)₄₋ₙ as a radical, in the gas"], "method": {"program": "The DFT code, in Gaussian basis sets, with all electrons and scalar relativity (X2C).", "structures": "Shapes, conformers and spins were searched with the learned potential OrbMol-v2. The lowest few of each spin were then relaxed in PBE0-D3(BJ), which also gave the harmonic vibrations. That used x2c-TZVPPall on C and H, and the energies' basis on other atoms.", "energies": "Single points on those structures, each with a search for lower electronic states, in x2c-TZVPPall (quadruple zeta from K on) with added diffuse functions, and with no counterpoise correction. Open shells are unrestricted, and so is a singlet where that lowers it. Each species has the spin that is lowest in ωB97M-V, which is the main method. ωB97M(2) is a double hybrid. Its second-order term can fail badly for a partly filled d shell, above all in the first row.", "CCSD(T)": "On restricted Hartree–Fock orbitals, in x2c-TZVPPall, plus MP2's change on going to x2c-QZVPPall with added diffuse functions. Hf to Hg instead have cc-pwCVTZ-PP and cc-pwCVQZ-PP, with core potentials. The valence is correlated, with any shells just under it, and the rest is frozen. It isn't extrapolated to a complete basis.", "thermal_terms": "An ideal gas at 1 bar, of rigid rotors with PBE0-D3(BJ)'s unscaled harmonic vibrations. The entropy of modes under about 100 cm⁻¹ is damped by Grimme's formula. Only one conformer counts, so entropies and free energies of floppy molecules are rough. All the methods share these terms, and the spin–orbit shift.", "charges_and_bond_orders": "Intrinsic charges and spin populations come from the DFT code's own form of intrinsic atomic orbitals, and bond orders are Wiberg–Mayer indices in similar orbitals.", "spin_orbit_coupling": "Only degenerate radicals' first-order lowering is counted, from their PBE0 orbitals, or for a free atom from the DFT code's built-in PBE atom."}, "check_against_measurements": "This reaction counts as unchecked, as the check had too few cases like it. On 30 measured transition metals' bond enthalpies (nearly all to F, Cl or methyl, and none of them to Zr or Hf), ωB97M-V is off by a mean of 18 kJ/mol (4.8%), and passes the marks that were set beforehand.", "check_of_the_search": "Of 139 random reactions that were searched again, with 2.5 times the effort and other random starts, 0 of 263 species and 2 of 32 saddles came out over 4 kJ/mol lower. The largest fall in a barrier was 41 kJ/mol (13%). The reaction enthalpies moved by a mean of 0.1 kJ/mol (0.04%). That leaves out 1 whose repeat hadn't ended.", "doubts": ["Some of these results are doubtful; see the notes after them."], "products_less_reactants": {"enthalpy_at_298_K_kJ_per_mol": {"ωB97M-V": 309.5, "PBE0-D3(BJ)": 309.0, "r²SCAN-D4": 318.5, "ωB97M(2)": 335.3, "CCSD(T)": 343.6}, "agreement": "The 5 values agree on its sign. They span 35 kJ/mol, or 11% of ωB97M-V's.", "its_parts_kJ_per_mol": {"ωB97M-V electronic energy": 320.2, "spin–orbit shift": 0.0, "PBE0-D3(BJ) zero-point energy": -12.6, "heating to 298 K": 1.9}, "PBE0-D3(BJ)_entropy_at_298_K_J_per_mol_K": 191, "ωB97M-V_Gibbs_energy_at_1_bar_kJ_per_mol": {"298 K": 253, "500 K": 213, "700 K": 175}, "D3(BJ)_dispersion's_part_of_PBE0's_value_kJ_per_mol": 22.0}, "the_broken_bond_in_PBE0-D3(BJ)": {"ligand": "NMe2", "distances_Å": {"Ti–N": 1.9}, "bond_order": 0.98, "relaxed_force_constant_N_per_m": 312, "ligand's_intrinsic_charge_e": -0.32, "ligand's_Bader_charge_e": -0.52, "electronic_energy_to_part_the_unrelaxed_fragments_kJ_per_mol": 348, "their_relaxation_afterwards_kJ_per_mol": {"the rest": -27, "the ligand": -1}}, "ceilings_on_the_rate": {"method": "A rough ceiling, as no path was searched: the equilibrium constant, times the rate at which the two products would rejoin if every collision of hard spheres 5 Å across did so, and at most kT/h. A barrier to rejoining, a change of spin or the need to line up makes the real rate lower, perhaps by powers of ten. It's the forward rate alone, in the high-pressure limit, so a small molecule at a reactor's pressure can be far slower, and a surface far faster. The rates aren't checked against measurements, and an error of 10 kJ/mol changes one 8-fold at 300 °C. The methods share their entropies, whose error can be tenfold too, and isn't in the spread.", "200 °C": {"log10_of_the_rate_per_s": {"ωB97M-V": -14.3, "PBE0-D3(BJ)": -14.2, "r²SCAN-D4": -15.3, "ωB97M(2)": -17.1, "CCSD(T)": -18.1}, "spread_across_methods_in_powers_of_ten": 3.8, "in_ωB97M-V": {"set_by": "the products' parting", "ΔH_kJ_per_mol": 308, "log10_of_the_prefactor_of_exp(−ΔH/RT)_per_s": 19.7}}, "300 °C": {"log10_of_the_rate_per_s": {"ωB97M-V": -8.4, "PBE0-D3(BJ)": -8.3, "r²SCAN-D4": -9.2, "ωB97M(2)": -10.7, "CCSD(T)": -11.5}, "spread_across_methods_in_powers_of_ten": 3.1, "in_ωB97M-V": {"set_by": "the products' parting", "ΔH_kJ_per_mol": 307, "log10_of_the_prefactor_of_exp(−ΔH/RT)_per_s": 19.6}}, "400 °C": {"log10_of_the_rate_per_s": {"ωB97M-V": -4.2, "PBE0-D3(BJ)": -4.2, "r²SCAN-D4": -4.9, "ωB97M(2)": -6.2, "CCSD(T)": -6.8}, "spread_across_methods_in_powers_of_ten": 2.7, "in_ωB97M-V": {"set_by": "the products' parting", "ΔH_kJ_per_mol": 306, "log10_of_the_prefactor_of_exp(−ΔH/RT)_per_s": 19.5}}}, "species": [{"species": "Ti(NH2)(NMe2)3", "name": "amidotris(dimethylamido)titanium", "formula": "C6H20N4Ti", "spin": "singlet", "starts_relaxed": {"by the learned potential": 32, "by DFT, until clearly higher": 2}, "in_PBE0-D3(BJ)": {"bonds_to_the_centre": [{"ligand": "NH2", "count": 1, "distances_Å": {"Ti–N": 1.921}, "bond_order": 0.94, "relaxed_force_constant_N_per_m": 284, "ligand's_intrinsic_charge_e": -0.41}, {"ligand": "NMe2", "count": 3, "distances_Å": {"Ti–N": 1.893}, "bond_order": 0.97, "relaxed_force_constant_N_per_m": 288, "ligand's_intrinsic_charge_e": -0.32}], "angles_degrees": {"N–Ti–N": [107, 108, 109, 110, 111, 113]}, "centre's_charge_e": {"intrinsic": 1.34, "Bader": 2.13}, "dipole_moment_D": 0.4, "highest_filled_level_eV": -5.87, "orbital_gap_eV": 5.51, "zero_point_energy_kJ_per_mol": 706.4, "entropy_at_298_K_J_per_mol_K": 564, "strongest_harmonic_infrared_bands_[cm⁻¹,km/mol]": [[385, 140], [673, 156], [991, 393], [2967, 659], [3000, 188]], "atoms_Å": "Ti 0.000 0.000 0.000; N -1.073 -0.536 1.501; H -1.841 -1.190 1.449; H -0.921 -0.291 2.469; C 2.997 -0.545 -0.139; N 1.844 0.104 0.417; C 2.149 0.953 1.539; H 3.734 0.186 -0.502; H 3.507 -1.177 0.603; H 2.710 -1.176 -0.981; H 1.244 1.448 1.911; H 2.583 0.391 2.378; H 2.858 1.748 1.267; C -0.748 -1.048 -2.751; N -0.274 -1.226 -1.406; C 0.036 -2.598 -1.088; H -0.971 0.002 -2.935; H 0.000 -1.375 -3.488; H -1.661 -1.633 -2.938; H 0.825 -2.999 -1.740; H 0.385 -2.688 -0.054; H -0.844 -3.249 -1.195; C -1.911 2.135 -0.619; N -0.536 1.703 -0.651; C 0.338 2.715 -1.183; H -2.286 2.356 -1.629; H -2.548 1.365 -0.182; H -2.033 3.049 -0.020; H 1.373 2.371 -1.175; H 0.282 3.647 -0.600; H 0.075 2.970 -2.220"}}, {"species": "Ti(NH2)(NMe2)2", "name": "amidobis(dimethylamido)titanium", "formula": "C4H14N3Ti", "spin": "doublet", "⟨S²⟩_in_ωB97M-V": 0.754, "starts_relaxed": {"by the learned potential": 32, "by DFT, until clearly higher": 1}, "in_PBE0-D3(BJ)": {"bonds_to_the_centre": [{"ligand": "NH2", "count": 1, "distances_Å": {"Ti–N": 1.919}, "bond_order": 0.99, "relaxed_force_constant_N_per_m": 293, "ligand's_intrinsic_charge_e": -0.42}, {"ligand": "NMe2", "count": 2, "distances_Å": {"Ti–N": 1.904}, "bond_order": 0.97, "relaxed_force_constant_N_per_m": 304, "ligand's_intrinsic_charge_e": -0.36}], "angles_degrees": {"N–Ti–N": [119, 122]}, "centre's_charge_e": {"intrinsic": 1.14, "Bader": 1.75}, "centre's_intrinsic_spin_population": 1.11, "dipole_moment_D": 0.15, "highest_filled_level_eV": -4.66, "orbital_gap_eV": 4.01, "zero_point_energy_kJ_per_mol": 491.1, "entropy_at_298_K_J_per_mol_K": 476, "strongest_harmonic_infrared_bands_[cm⁻¹,km/mol]": [[614, 142], [673, 164], [991, 298], [2971, 472], [3008, 174]], "atoms_Å": "Ti 0.000 0.000 0.000; N -0.559 1.475 -1.093; H 0.046 2.095 -1.614; H -1.512 1.774 -1.248; C -1.122 -1.968 1.983; N -1.317 -1.031 0.910; C -2.704 -0.893 0.543; H -0.069 -2.027 2.266; H -1.684 -1.672 2.881; H -1.454 -2.980 1.709; H -3.314 -0.528 1.382; H -3.133 -1.850 0.212; H -2.822 -0.186 -0.283; C 2.472 -1.577 0.678; N 1.858 -0.387 0.156; C 2.826 0.582 -0.293; H 1.719 -2.309 0.975; H 3.115 -2.059 -0.073; H 3.099 -1.364 1.556; H 2.333 1.481 -0.675; H 3.491 0.900 0.522; H 3.458 0.184 -1.100"}}, {"species": "NMe2", "name": "dimethylaminyl radical", "formula": "C2H6N", "smiles": "C[N]C", "spin": "doublet", "⟨S²⟩_in_ωB97M-V": 0.754}], "notes_on_the_results": {"doubts": ["ωB97M-V's reaction energy is 34 kJ/mol below CCSD(T)'s 354 (both electronic), so the main value is unsure."]}, "run_times": ["search over shapes, conformers and spins, with the learned potential OrbMol-v2, 3 runs (9 to 31 atoms): 11 to 225 s each on 4 vCPUs (AMD EPYC).", "PBE0-D3(BJ) relaxations and vibrations, in the DFT code (31 atoms): 309 s on 16 vCPUs (AMD EPYC).", "single points in four functionals, with PBE0's charges and bond orders, in the DFT code (31 atoms): 118 s on 16 vCPUs (AMD EPYC).", "PBE0-D3(BJ) relaxations and vibrations, in the DFT code (22 atoms): 512 s on 8 vCPUs (AMD EPYC).", "single points in four functionals, with PBE0's charges and bond orders, in the DFT code (22 atoms): 398 s on 8 vCPUs (AMD EPYC).", "PBE0-D3(BJ) relaxations and vibrations, in the DFT code (9 atoms): 16 s on 4 vCPUs (AMD EPYC).", "single points in four functionals, with PBE0's charges and bond orders, in the DFT code (9 atoms): 31 s on 4 vCPUs (AMD EPYC).", "CCSD(T) in a triple-zeta basis, and MP2 in a quadruple-zeta one, in the DFT code, 2 runs (22 to 31 atoms): 62 to 73 s each on one H200.", "CCSD(T) in a triple-zeta basis, and MP2 in a quadruple-zeta one, in the DFT code (9 atoms): 28 s on 8 vCPUs (AMD EPYC).", "PBE0-D3(BJ) single points of the two unrelaxed fragments, in the DFT code (22 atoms): 21 s on 8 vCPUs (AMD EPYC)."]}